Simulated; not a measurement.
{"formula": "PdCu4Au", "space_group": "F-43m", "property": "relaxed structure and formation energy", "method": {"name": "r²SCAN", "program": "dft", "known_error": "On alloys and other crystals with few anions or none in our tests, it missed measured formation enthalpies by 0.05 eV per atom and volumes by 1.5% on average. Its competing phases and elements may have used any of our builds. Put on one zero, their energies agreed within 0.13 meV per atom in nine of ten, but about one magnetic run in fifty ended in another state."}, "notes": ["A learned potential took the relaxation's first steps, and DFT finished it. No distortion of lower symmetry was looked for, except any that an order of spins or orbitals brings, so the crystal may be unstable against one.", "The values with spin–orbit coupling rest on a further run, with no atom moved. All the others leave it out.", "The hull is built from a list of measured and predicted phases of these elements, in the same method. Most of those were relaxed by a learned potential and then loosely by DFT, which in a few left the potential's cell as it was.", "In our tests the cohesive energies of 22 transition metals missed by 0.4 eV per atom on average, and a compound carries its elements' errors in proportion.", "The states at the Fermi level are averaged over about 0.1 eV.", "The formation energy is relative to fcc Pd (ferromagnetic in r²SCAN, unlike the real metal; the moments lower that metal by about 10 meV per Pd atom), fcc Cu and fcc Au.", "Our list of phases has no other structure of this formula, so none was compared."], "values": {"formation_energy_eV_per_atom": -0.031, "energy_above_hull_meV_per_atom": 68, "cohesive_energy_eV_per_atom": 3.88, "band_gap_eV": 0.0, "states_at_fermi_level_per_eV_per_atom": 0.48, "unenhanced_sommerfeld_coefficient_mJ_per_K2_per_mol_of_atoms": 1.14, "density_g_per_cm3": 11.84, "volume_Å3_per_atom": 13.03, "magnetic_order": "none", "formation_energy_with_spin_orbit_eV_per_atom": -0.034, "band_gap_with_spin_orbit_eV": 0.0, "states_at_fermi_level_with_spin_orbit_per_eV_per_atom": 0.49, "dimensions_of_bonding": 3, "is_polar": false, "nearest_neighbours_Å": {"Cu–Cu": 2.4, "Cu–Au": 2.81, "Pd–Cu": 2.81}, "neighbours": {"Pd": "12 Cu at 2.81 Å and 4 Au at 2.94 Å", "Cu": "6 Cu at 2.40 Å, 3 Pd at 2.81 Å and 3 Au at 2.81 Å [icosahedron]", "Au": "12 Cu at 2.81 Å and 4 Pd at 2.94 Å"}, "lowest_mixture_of_other_formulas": [{"formula": "PdCu6Au", "space_group": "P4/mmm", "share_of_atoms": 0.667, "formation_energy_eV_per_atom": -0.079, "structure_is_from": "Alexandria"}, {"formula": "PdCu2Au", "space_group": "I4/mmm", "share_of_atoms": 0.333, "formation_energy_eV_per_atom": -0.14, "structure_is_from": "OQMD"}], "energy_above_that_mixture_meV_per_atom": 68}, "structure": {"cell": {"a": 6.788}, "sites": [["Pd", "4a", 0, 0, 0], ["Cu", "16e", 0.6252, 0.6252, 0.6252], ["Au", "4c", 0.25, 0.25, 0.25]], "relaxed_in": "r²SCAN", "before_relaxation": {"source": "a calculated one from the Alexandria database", "space_group": "F-43m", "cell": {"a": 6.878}, "sites": [["Pd", "4a", 0, 0, 0], ["Cu", "16e", 0.6252, 0.6252, 0.6252], ["Au", "4c", 0.25, 0.25, 0.25]]}}, "notes_on_the_results": {"notes": ["No lower state came from starting with parallel or opposed spins."]}, "run_times": {"relaxation_and_ground_state": ["The learned potential PET-MAD, first guess at the structure, which DFT may not use (6 atoms): 10 s on 4 vCPUs (AMD EPYC).", "r²SCAN single point, 9 runs: from 6 s (6 atoms, 432 k-points, light settings) to 43 s (12 atoms, 256 k-points, spin-polarised, light settings) on 4 vCPUs (Intel Xeon), summing to 2.5 min.", "r²SCAN relaxation (6 atoms, 8×8×8 k-mesh, 6 steps): 14 s on 4 vCPUs (Intel Xeon).", "r²SCAN single point with band energies (6 atoms, 8×8×8 k-mesh, bands at 108 k-points): 12 s on 4 vCPUs (Intel Xeon).", "r²SCAN single point with density of states (6 atoms, 6×6×6 k-mesh, 12×12×12 k-mesh for the density of states): 13 s on 4 vCPUs (Intel Xeon).", "r²SCAN+SOC single point with density of states (6 atoms, 6×6×6 k-mesh, 12×12×12 k-mesh for the density of states): 11 s on 16 vCPUs (Intel Xeon).", "Together these used 16 vCPU-minutes."]}}